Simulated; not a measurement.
{"formula": "LiH2PO3", "space_group": "Pna2_1", "property": "Bader charges", "method": {"name": "r²SCAN, with Bader's analysis of the density", "program": "our DFT code", "known_error": "In our tests on over 100 crystals, our DFT code's and VASP's mean charges of an element differed by 0.01 e in the median, and by about 0.3 e at most, in perchlorates, where our DFT code's match a calculation with all the electrons."}, "notes": ["Sites are numbered by element in the order of the structure's list, and are given only where an element's atoms differ by 0.05 e or more.", "A Bader charge is not an oxidation state: in a salt it's usually smaller, and in an alloy it also counts how the atoms share the space.", "Our own script averages the atoms' charges, and gives any maximum of the density on a bond between two like atoms of a non-metal or metalloid to those atoms.", "The remaining notes are on the crystal's structure and ground state.", "The gap in r²SCAN is typically 20 to 30% too narrow, by our tests."], "values": {"mean_charges_e": {"Li": 0.91, "H": 0.05, "P": 3.66, "O": -1.55}, "charges_of_unlike_sites_e": {"H1": -0.57, "H2": 0.67, "O1": -1.6, "O2": -1.5, "O3": -1.56}, "mean_basin_volumes_Å3": {"Li": 3.1, "H": 5.6, "P": 3.8, "O": 17.9}}, "structure": {"cell": {"a": 11.033, "b": 5.048, "c": 5.154}, "sites": [["Li", "4a", 0.0796, 0.0141, 0], ["H", "4a", 0.1282, 0.5762, 0.396], ["H", "4a", 0.1599, 0.5013, 0.8632], ["P", "4a", 0.1537, 0.32, 0.4836], ["O", "4a", 0.0693, 0.1218, 0.3614], ["O", "4a", 0.1229, 0.3337, 0.7852], ["O", "4a", 0.2124, 0.771, 0.9414]], "relaxed_in": "r²SCAN", "starting_structure": "a calculated one from the Materials Project"}, "ground_state": {"method": "r²SCAN", "program": "our DFT code", "energy_above_hull_meV_per_atom": 2, "magnetic_order": "none"}, "run_times": {"this_property": ["Our DFT code, r²SCAN single point with Bader charges (28 atoms, 144 k-points): 16 s on 16 vCPUs (AMD EPYC)."]}}